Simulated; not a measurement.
{"formula": "TiBO3", "space_group": "C2/c", "property": "magnetic ground state among collinear orders", "method": {"name": "r²SCAN+U (U = 1.4 eV on Ti)", "program": "dft", "known_error": "On oxides and halides with a U in our tests, it told rightly whether a magnet has a net moment or is an antiferromagnet in 158 of 184, missed measured ordered moments by 0.3 μB on average, and gave an order to 10 of 11 that really have none."}, "notes": ["The moments are spins alone, and a site's is that within a sphere whose radius is about 0.4 of its atom's shortest bond.", "A U can give moments to a compound with one d electron that really has none, as it does the metal SrVO₃, and VO₂, whose ions really pair.", "With a U, an order of the d orbitals can distort a crystal far more than it really does."], "caution": "Some of these results are doubtful; see the notes after them.", "values": {"magnetic_order": "ferromagnetic", "kind_of_order_is_decided_in_this_method": false, "net_moment_μB_per_formula_unit": 1.0, "magnetisation_T": 0.25, "site_moments_μB": {"Ti": 0.75}, "list_of_orders": [{"order": "spins opposed in none of the Ti–Ti pairs at 3.66 Å, all at 3.72 Å and none at 5.68 Å", "energy_meV_per_magnetic_atom": -0.3}, {"order": "parallel spins", "energy_meV_per_magnetic_atom": 0}, {"order": "spins opposed in half of the Ti–Ti pairs at 3.66 Å, half at 3.72 Å and all at 5.68 Å", "energy_meV_per_magnetic_atom": 2.4}, {"order": "spins opposed in half of the Ti–Ti pairs at 3.66 Å, none at 3.72 Å and none at 5.68 Å", "energy_meV_per_magnetic_atom": 3.1}, {"order": "spins opposed in all of the Ti–Ti pairs at 3.66 Å, none at 3.72 Å and none at 5.68 Å", "energy_meV_per_magnetic_atom": 5.5}]}, "structure": {"cell": {"a": 8.184, "b": 4.633, "c": 5.675, "beta": 118.16}, "sites": [["Ti", "4c", 0.25, 0.25, 0], ["B", "4e", 0, 0.2503, 0.25], ["O", "4e", 0, 0.5468, 0.25], ["O", "8f", 0.1458, 0.0997, 0.2514]], "relaxed_in": "r²SCAN+U (U = 1.4 eV on Ti)", "starting_structure": "a measured one from the Crystallography Open Database"}, "ground_state": {"method": "r²SCAN+U", "program": "dft", "energy_above_hull_meV_per_atom": 0}, "notes_on_the_results": {"notes": ["By their coarse meshes of k-points, the list's energies can be several meV off.", "The crystal's relaxation began in space group R-3c with 10 atoms in the primitive cell, and didn't keep that symmetry.", "The magnetic order is undecided, since the lowest states are too close to rank with confidence. One of them has opposed spins and no net moment, and the values are for another.", "No state is clearly lower than this one, of those found from ten collinear starts. The list's distances and energies, per Ti, are from rougher runs with fewer k-points, on the structure relaxed from parallel spins. With the full k-points, and relaxed only where that promised a gain, the best other state lies 0.3 meV per Ti lower. That is so slight that parallel spins are shown by convention. The gap depends on the order: in r²SCAN+U and on the same k-points, another state, with opposed spins and no net moment, has a gap that is 0.28 eV wider. The list leaves out further states, from +3.3 up.", "The electrons with a U may settle in several states, and this is the lowest that a search found in this cell. The orbitals with a U have less symmetry than the starting structure, and the atoms were free to follow. A run that starts from free atoms' orbitals, with high parallel spins, ends instead in a metal. Before DFT's relaxation, which may have begun from a structure that a learned potential had relaxed, that lies 74 meV per atom above the lowest state that a search of the orbitals finds."]}}